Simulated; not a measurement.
{"formula": "TiMoN2", "space_group": "P4/mmm", "property": "core-level shift in X-ray photoemission", "of": {"line": "Ti 2p", "reference": "titanium, in space group 194"}, "method": {"name": "r²SCAN without spin–orbit coupling, with a core electron lifted to the Fermi level on one atom in a supercell of 64 atoms, and the valence electrons relaxed (ΔSCF). Our own script subtracts the reference crystal's result", "program": "VASP 6.6.1", "known_error": "Our only tests on magnets were ten lines of Fe, Co, Ni, NiO, Co₃Sn₂S₂, CuBi₂O₄ and VN (to which r²SCAN gives moments), of which divalent Cu's lay 1.5 eV below the measured one, and the others from 0.7 below to 0.4 above, while in ionic oxides without moments most lines were about 1 eV too high."}, "notes": ["A positive shift is a higher binding energy than the reference's. The initial-state part is from the level's depth in the ground state, and the screening part is positive where the hole is screened less well than in the reference. Satellites, vibrations and surfaces are left out.", "The level's depth is from the crystal's own cell, and the screening part from two runs of the supercell with the same settings, with the hole and without. There the hole's atom is a species of its own, and the others may have softer PAW files.", "The reference was calculated at its measured structure."], "caution": "The crystal's structure or ground state is in some doubt; see the notes after the results.", "structure": {"cell": {"a": 3.03, "c": 4.3}, "sites": [["Ti", "1a", 0, 0, 0], ["Mo", "1d", 0.5, 0.5, 0.5], ["N", "1b", 0, 0, 0.5], ["N", "1c", 0.5, 0.5, 0]], "relaxed_in": "r²SCAN", "starting_structure": "an ordered model of a disordered alloy, made by putting other elements into a structure from the Materials Project or the Crystallography Open Database and relaxing it with the learned potential PET-OMat"}, "values": {"binding_energy_from_the_fermi_level_eV": 454.81, "binding_energy_shift_eV": 1.01, "initial_state_part_eV": 1.26, "screening_part_eV": -0.25, "counted_from": "the Fermi level", "reference_counted_from": "the Fermi level"}, "ground_state": {"method": "r²SCAN", "program": "our DFT code", "energy_above_hull_meV_per_atom": 195, "magnetic_order": "antiferromagnetic"}, "notes_on_the_results": {"notes": ["The spins were started in the crystal's antiferromagnetic order. The reference, titanium, is calculated with no moments allowed, so any shift includes what the moments themselves do.", "The remaining notes are on the crystal's structure and ground state.", "Only some starts reach its moments, and DFT often gives such a metal moments that the real one lacks, so this one's may not be real."]}, "run_times": {"this_property": ["VASP, r²SCAN ground state with its core levels, 2 runs: 37 s (2 atoms, 6,776 k-points) and 3.0 min (8 atoms, 1,024 k-points, spin-polarised) on 16 vCPUs (AMD EPYC).", "VASP, r²SCAN ΔSCF core-level binding energy from a ground state and a core-hole run, 2 runs: 8.3 min (36 atoms, 4×4×4 k-mesh) and 95 min (64 atoms, 45 k-points, spin-polarised) on 16 vCPUs (AMD EPYC).", "Together these used 29 vCPU-hours.", "Its runs, timed or not, include those on its reference."]}}